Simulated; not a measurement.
{"formula": "TlAg2PO4", "space_group": "I222", "property": "spin–orbit splittings at the band edges", "method": {"name": "r²SCAN with spin–orbit coupling", "program": "dft", "known_error": "In our tests on 11 semiconductors with no atom heavier than tellurium, r²SCAN's split-off energies were typically 5% under the measured ones (in Carrier and Wei, arXiv:cond-mat/0403409), while its gaps are usually too narrow, and its spin splittings have had only one test against measurement (Sakano et al., arXiv:1205.3005)."}, "notes": ["The bands, and so the gap, were made self-consistent with spin–orbit coupling, with no atom moved.", "Coordinates of k are in the reciprocal axes of the conventional cell.", "The remaining notes are on the crystal's structure and ground state.", "r²SCAN puts Cu's and Ag's filled d levels too high, so such a compound's gap is typically 0.8 to 1.5 eV too narrow, and can close."], "structure": {"cell": {"a": 5.569, "b": 5.88, "c": 7.238}, "sites": [["Tl", "2a", 0, 0, 0], ["Ag", "4j", 0, 0.5, 0.285], ["P", "2c", 0, 0, 0.5], ["O", "8k", 0.1612, 0.1532, 0.3772]], "relaxed_in": "r²SCAN", "starting_structure": "a calculated one from the Alexandria database"}, "values": {"r²SCAN_gap_without_the_coupling_eV": 1.82, "r²SCAN_gap_with_the_coupling_eV": 1.72, "valence_top_at": "zone-boundary point k = (0, 0, 1)", "conduction_bottom_at": "near k = (0.51, 0, 0.49)", "valence_spin_splitting_meV": 0, "valence_spin_splitting_coefficient_α_eV_Å": 0.06, "conduction_spin_splitting_meV": 3, "conduction_spin_splitting_coefficient_α_eV_Å": 0.13}, "ground_state": {"method": "r²SCAN", "program": "dft", "energy_above_hull_meV_per_atom": 0, "magnetic_order": "none"}, "notes_on_the_results": {"notes": ["Without the coupling, neither edge is a threefold level that lies clear of the other bands, so no split-off energy is given.", "Spins at the valence edge: the band's two branches lie within 1 meV of each other. Near the zone-boundary point k = (0, 0, 1) they part by 2αk, with a linear coefficient α of 0.06 eV Å along [0 0 1] and next to nothing across it. The spins keep mostly to one axis, along [0 0 1]. Their component along it makes up 95% of their squared length, with each direction of k weighted by its splitting squared. Rashba's pattern makes up 0% of the spins' squared length, with the same weights.", "Spins at the conduction edge: the band's two branches lie 2.9 meV apart. The edge lies 0.012 Å⁻¹ from the zone-boundary point k = (0.5, 0, 0.5), where time reversal makes them meet, and under 1 meV lower than the band there. Near that point they part by 2αk, with a linear coefficient α of 0.13 eV Å roughly along [1 0 −3], 0.05 along [0 1 0], and next to nothing at right angles to both. The spins turn the opposite way to k as k goes round the point, in Dresselhaus's pattern. Their component along any one axis makes up at most 85% of their squared length, with each direction of k weighted by its splitting squared. The points that are equivalent to it, or nearly, have other axes, and over them all the share is 68%. Rashba's pattern makes up 3% of the spins' squared length, with the same weights."]}, "run_times": {"this_property": ["r²SCAN+SOC single point with band energies (8 atoms, 72 k-points, with a search for the band edges over many further k-points): 9 s on 16 vCPUs (AMD EPYC)."]}}